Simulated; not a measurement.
{"formula": "CsAg5Te3", "space_group": "P4_2/mnm", "property": "formation and cohesive energy", "units": {"formation energy": "eV per atom", "cohesive energy": "eV per atom"}, "notes": ["The measured volume is a single paper's, mostly at room temperature, and other papers' can differ from it by 1 or 2%.", "These energies are for 0 K, without zero-point motion, and without spin–orbit coupling unless their method names it.", "The starting structure is a measured one from the Crystallography Open Database, with 36 atoms in the primitive cell.", "A method without structure_from relaxed the crystal itself. Its time sums all of its runs on this crystal, with any search of magnetic orders. A method with structure_from starts from that ground state, whose runs its time leaves out, and so does one with relaxed_again_from, which then relaxes the crystal by its own method. Runs on elements and free atoms, which many crystals share, are mostly left out too. Machines differ, so like runs' times can differ severalfold. K-points are counted before symmetry."], "calculated": {"the local density approximation": [{"method": "LDA", "program": "our DFT code", "notes": ["Its PAW files were made for PBE, and in tests two programs' LDA formation energies typically differed by 0.01 eV per atom, and by 0.02 in oxides."], "values": {"formation energy": -0.258}, "volume_above_measured_percent": -9.1, "vCPU_hours": 1.2, "longest_run": "Our DFT code, LDA single point (36 atoms, 12 k-points, spin-polarised): 98 s on 4 vCPUs (AMD EPYC)"}], "GGAs": [{"method": "AM05", "program": "VASP 6.6.1", "values": {"formation energy": -0.271}, "volume_above_measured_percent": -2.8}, {"method": "BLYP", "program": "our DFT code", "caution": "Some of these results are doubtful; see the notes after them.", "values": {"formation energy": -0.325}, "volume_above_measured_percent": 20.1, "vCPU_hours": 1.0, "longest_run": "Our DFT code, BLYP single point (36 atoms, 12 k-points, spin-polarised): 1.8 min on 4 vCPUs (AMD EPYC)", "notes_on_the_results": {"notes": ["Its relaxation moved far from the starting structure, so its bonding may differ from the real crystal's."]}}, {"method": "PBE", "program": "VASP 6.6.1", "values": {"formation energy": -0.299}, "volume_above_measured_percent": 3.9}, {"method": "PBE", "program": "our DFT code", "values": {"formation energy": -0.3}, "volume_above_measured_percent": 4.0, "vCPU_hours": 1.3, "longest_run": "Our DFT code, PBE single point (36 atoms, 12 k-points, spin-polarised): 1.8 min on 4 vCPUs (AMD EPYC)"}, {"method": "PBEsol", "program": "our DFT code", "values": {"formation energy": -0.27}, "volume_above_measured_percent": -4.7, "vCPU_hours": 1.4, "longest_run": "Our DFT code, PBEsol single point (36 atoms, 12 k-points, spin-polarised): 1.8 min on 4 vCPUs (AMD EPYC)"}, {"method": "PBEsol", "program": "VASP 6.6.1", "values": {"formation energy": -0.272}, "volume_above_measured_percent": -4.8}, {"method": "revPBE", "program": "our DFT code", "values": {"formation energy": -0.314}, "volume_above_measured_percent": 10.1, "vCPU_hours": 0.91, "longest_run": "Our DFT code, revPBE single point (36 atoms, 12 k-points, spin-polarised): 1.8 min on 4 vCPUs (AMD EPYC)"}, {"method": "RPBE", "program": "our DFT code", "values": {"formation energy": -0.313}, "volume_above_measured_percent": 12.6, "vCPU_hours": 0.7, "longest_run": "Our DFT code, RPBE single point (36 atoms, 12 k-points, spin-polarised): 1.9 min on 4 vCPUs (AMD EPYC)"}], "GGAs with dispersion forces": [{"method": "BEEF-vdW", "program": "VASP 6.6.1", "values": {"formation energy": -0.31}, "volume_above_measured_percent": 8.3}, {"method": "optB86b-vdW", "program": "VASP 6.6.1", "values": {"formation energy": -0.273}, "volume_above_measured_percent": -1.8}, {"method": "optB88-vdW", "program": "VASP 6.6.1", "values": {"formation energy": -0.288}, "volume_above_measured_percent": 1.0}, {"method": "PBE+D3", "program": "our DFT code", "values": {"formation energy": -0.25}, "volume_above_measured_percent": -3.9, "vCPU_hours": 1.2, "longest_run": "Our DFT code, PBE+D3 single point (36 atoms, 12 k-points, spin-polarised): 1.8 min on 4 vCPUs (AMD EPYC)"}, {"method": "rev-vdW-DF2", "program": "VASP 6.6.1", "values": {"formation energy": -0.271}, "volume_above_measured_percent": -1.4}, {"method": "revPBE+D3", "program": "our DFT code", "values": {"formation energy": -0.205}, "volume_above_measured_percent": -5.9, "vCPU_hours": 1.3, "longest_run": "Our DFT code, revPBE+D3 single point (36 atoms, 12 k-points, spin-polarised): 1.8 min on 4 vCPUs (AMD EPYC)"}, {"method": "rVV10", "program": "VASP 6.6.1", "values": {"formation energy": -0.262}, "volume_above_measured_percent": 2.9}, {"method": "vdW-DF-cx", "program": "VASP 6.6.1", "values": {"formation energy": -0.265}, "volume_above_measured_percent": -4.3}, {"method": "vdW-DF2", "program": "VASP 6.6.1", "values": {"formation energy": -0.309}, "volume_above_measured_percent": 16.6}, {"method": "vdW-DF3-opt2", "program": "VASP 6.6.1", "values": {"formation energy": -0.27}, "volume_above_measured_percent": -2.2}], "meta-GGAs": [{"method": "LAK", "program": "VASP 6.6.1", "values": {"formation energy": -0.404}, "volume_above_measured_percent": 10.7}, {"method": "MS2", "program": "VASP 6.6.1", "values": {"formation energy": -0.301}, "volume_above_measured_percent": -3.1}, {"method": "revTPSS", "program": "VASP 6.6.1", "notes": ["In our tests this functional took one or more elements, which it isn't run on, to energies that seem too low by over 0.1 eV per atom. A compound could do the same."], "values": {"formation energy": -0.261}, "volume_above_measured_percent": -3.6}, {"method": "r²SCAN", "program": "our DFT code", "values": {"formation energy": -0.366, "cohesive energy": 2.79}, "volume_above_measured_percent": 1.7, "vCPU_hours": 1.1, "longest_run": "Our DFT code, r²SCAN single point with band energies (36 atoms, 32 k-points, bands at 39 k-points): 93 s on 16 vCPUs (Intel Xeon)"}, {"method": "r²SCAN", "program": "VASP 6.6.1", "values": {"formation energy": -0.366, "cohesive energy": 2.79}, "volume_above_measured_percent": 1.7}, {"method": "r²SCAN", "program": "ABINIT 10.8.3", "values": {"formation energy": -0.356}, "volume_above_measured_percent": 1.8}, {"method": "r²SCAN+D3", "program": "our DFT code", "values": {"formation energy": -0.343}, "volume_above_measured_percent": -1.9, "vCPU_hours": 0.97, "longest_run": "Our DFT code, r²SCAN+D3 single point (36 atoms, 12 k-points, spin-polarised): 86 s on 4 vCPUs (AMD EPYC)"}, {"method": "r²SCAN+D4", "program": "our DFT code", "values": {"formation energy": -0.347}, "volume_above_measured_percent": -0.7, "vCPU_hours": 0.9, "longest_run": "Our DFT code, r²SCAN+D4 single point (36 atoms, 12 k-points, spin-polarised): 83 s on 4 vCPUs (AMD EPYC)"}, {"method": "r²SCAN+rVV10", "program": "our DFT code", "values": {"formation energy": -0.35, "cohesive energy": 3.03}, "volume_above_measured_percent": -1.9, "vCPU_hours": 0.76, "longest_run": "Our DFT code, r²SCAN+rVV10 single point with band energies (36 atoms, 32 k-points, bands at 33 k-points): 37 s on 16 vCPUs (AMD EPYC)"}, {"method": "r²SCAN-L", "program": "VASP 6.6.1", "notes": ["In our tests this functional took one or more elements, which it isn't run on, to energies that seem too low by over 0.1 eV per atom. A compound could do the same."], "values": {"formation energy": -0.349}, "volume_above_measured_percent": 3.1}, {"method": "SCAN", "program": "VASP 6.6.1", "values": {"formation energy": -0.339}, "volume_above_measured_percent": -1.0}, {"method": "r²SCAN+rVV10, corrected for spin–orbit coupling", "program": "our DFT code", "structure_from": "r²SCAN+rVV10", "spin_orbit_shift_from": {"formation energy": "r²SCAN+rVV10+SOC in our DFT code"}, "values": {"formation energy": -0.345}, "vCPU_hours": 0.23, "longest_run": "Our DFT code, r²SCAN+rVV10+SOC single point with band energies (36 atoms, 12 k-points, bands at 8 k-points): 52 s on 16 vCPUs (AMD EPYC)"}, {"method": "r²SCAN, corrected for spin–orbit coupling", "program": "our DFT code", "structure_from": "r²SCAN", "spin_orbit_shift_from": {"formation energy": "r²SCAN+SOC in our DFT code"}, "values": {"formation energy": -0.36}, "vCPU_hours": 0.32, "longest_run": "Our DFT code, r²SCAN+SOC single point with band energies (36 atoms, 12 k-points, bands at 9 k-points): 72 s on 16 vCPUs (AMD EPYC)"}], "hybrid functionals": [{"method": "B3LYP", "program": "our DFT code", "values": {"formation energy": -0.418}, "volume_above_measured_percent": 15.7, "vCPU_hours": 6.5, "longest_run": "Our DFT code, B3LYP single point (36 atoms, 3 k-points): 5.7 min on 16 vCPUs (Intel Xeon)"}, {"method": "HSE06", "program": "our DFT code", "values": {"formation energy": -0.415}, "volume_above_measured_percent": 3.9, "vCPU_hours": 14, "longest_run": "Our DFT code, HSE06 single point (36 atoms, 6 k-points): 7.0 min on 32 vCPUs (Intel Xeon)"}, {"method": "HSE06+D3", "program": "our DFT code", "values": {"formation energy": -0.372}, "volume_above_measured_percent": -6.7, "vCPU_hours": 7.6, "longest_run": "Our DFT code, HSE06+D3 single point (36 atoms, 3 k-points): 3.3 min on 16 vCPUs (AMD EPYC)"}, {"method": "HSEsol", "program": "our DFT code", "values": {"formation energy": -0.391}, "volume_above_measured_percent": -2.8, "vCPU_hours": 19, "longest_run": "Our DFT code, HSEsol relaxation (36 atoms, 3 k-points, 6 steps): 18 min on 16 vCPUs (Intel Xeon)"}, {"method": "PBE0", "program": "our DFT code", "values": {"formation energy": -0.434}, "volume_above_measured_percent": 3.6, "vCPU_hours": 8.5, "longest_run": "Our DFT code, PBE0 single point (36 atoms, 3 k-points): 6.2 min on 16 vCPUs (Intel Xeon)"}, {"method": "r²SCAN0", "program": "our DFT code", "values": {"formation energy": -0.483}, "volume_above_measured_percent": 2.5, "vCPU_hours": 7.8, "longest_run": "Our DFT code, r²SCAN0 single point (36 atoms, 3 k-points, spin-polarised): 5.0 min on 32 vCPUs (AMD EPYC)"}, {"method": "r²SCANh", "program": "our DFT code", "values": {"formation energy": -0.414}, "volume_above_measured_percent": 2.1, "vCPU_hours": 8.2, "longest_run": "Our DFT code, r²SCANh single point (36 atoms, 3 k-points): 3.1 min on 16 vCPUs (AMD EPYC)"}, {"method": "HSE06, corrected for spin–orbit coupling", "program": "our DFT code", "structure_from": "HSE06", "spin_orbit_shift_from": {"formation energy": "r²SCAN+SOC in our DFT code"}, "values": {"formation energy": -0.409}, "vCPU_hours": 12, "longest_run": "Our DFT code, HSE06+SOC single point with band energies (36 atoms, 10 k-points, bands at 5 k-points): 16 min on 32 vCPUs (AMD EPYC)"}]}, "without_a_value": [{"methods": ["HSE06 in VASP"], "why": "It gave no result. The cell is over our size limit for HSE06 in VASP, which counts its volume, electrons and k-points."}, {"methods": ["OFR2 in VASP"], "why": "Our set-up doesn't run it."}]}